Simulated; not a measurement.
{"series": "Crystals of Sc with 1 ligand bound by 1 B and 2 H, 2 ligands bound by 5 C", "what_changes": "the ligands, or the crystal's form", "about": "These values are gathered from the members' own records, and the series may have further members that aren't given here. A pair of members is compared in the methods that have both. The methods disagree on it if two put it in opposite orders, each by more than any stated margin, and it's otherwise too close to tell if one is within that margin. Signs are counted likewise. A percentage is null where the mean size is within the margin. Agreement between methods doesn't show that they're right.", "quantities": [{"quantity": "the static energy of sublimation, in kJ/mol", "methods_and_checks": ["Plane-wave PAW DFT in VASP 6.6.1, at 520 eV, without spin–orbit coupling. rev-vdW-DF2 relaxed the crystal, with its cell and in its starting symmetry unless a mode at Γ proved clearly unstable, and the free molecule. r²SCAN-D4, r²SCAN+rVV10 and, in all but the dearest crystals, PBE0-D4 are single points on those structures. The compound is taken to stay this crystal and to evaporate whole: melting, other crystal forms, the loss of a ligand and decomposition weren't calculated, so a value doesn't show that it can be sublimed. In a check against measurements, rev-vdW-DF2 met our marks for enthalpies and temperatures, but missed our mark for changes between like compounds. They're mostly halides, carbonyls, cyclopentadienyls and β-diketonates, with no amide or alkoxide. Some vibrations, single points and gases' shapes were redone after its first scores. On 69 measured crystals the enthalpy's mean error was 13% in rev-vdW-DF2, 13% in r²SCAN-D4, 19% in r²SCAN+rVV10 and 11% in PBE0-D4, with biases of +8%, +3%, +17% and +3%. Part of that is the measurements', as two of one compound differ by 13% on average, in the 39 that have several. In rev-vdW-DF2 the change between 92 like pairs was off by 14 kJ/mol (81% of its mean size), with the right sign in 40 of the 53 changes of 10 kJ/mol or more. On 29, the kelvins at which a measured pressure is reached were off by 8%, 12%, 8% and 12%, in that order of methods, and the pressures by a mean 1.0, 1.6, 1.0 and 1.7 powers of ten. For the 16 metal-organics, hypothetical packings included, log10 of the calculated pressure over the measured one averaged +1.2, +1.9, +0.1 and +2.4, and 9 M(acac)3's entropies of sublimation were 12 to 20% too high, which r²SCAN+rVV10's high enthalpies offset. Hypothetical packings were off by 24% in 25 enthalpies and 15% in 6 temperatures, in rev-vdW-DF2. The worst temperature, ZrBr4's, was off by -44%."], "members": [{"member": "Sc(C5HMe4)2(BH4) (C5HMe4 is Cc1c(C)c(C)[cH-]c1C; BH4 is [BH4-]) in P2_1/c, COD 7019885", "rev-vdW-DF2": 133.3, "r²SCAN-D4": 115.0, "r²SCAN+rVV10": 133.3, "PBE0-D4": 111.2}, {"member": "Sc(C8H16B)(C5HMe4)2 (C8H16B is [BH2-]1C2CCCC1CCC2; C5HMe4 is Cc1c(C)c(C)[cH-]c1C) in P-1, COD 7019882", "rev-vdW-DF2": 147.6, "r²SCAN-D4": 126.9, "r²SCAN+rVV10": 150.1, "PBE0-D4": 120.4}], "agreement": {"margin": 2.0, "all methods": {"on_each_member's_sign": {"agree": 2, "disagree": 0}, "on_each_pair's_order": {"agree": 1, "disagree": 0}}, "r²SCAN-D4 against rev-vdW-DF2": {"on_each_member's_sign": {"agree": 2, "disagree": 0}, "on_each_pair's_order": {"agree": 1, "disagree": 0}, "mean_difference": -19.5, "mean_absolute_difference_as_percent_of_the_mean_size": 13.9, "mean_absolute_difference_in_changes_between_members_as_percent_of_their_mean_size": 16.8}, "r²SCAN+rVV10 against rev-vdW-DF2": {"on_each_member's_sign": {"agree": 2, "disagree": 0}, "on_each_pair's_order": {"agree": 1, "disagree": 0}, "mean_difference": 1.25, "mean_absolute_difference_as_percent_of_the_mean_size": 0.9, "mean_absolute_difference_in_changes_between_members_as_percent_of_their_mean_size": 17.5}, "PBE0-D4 against rev-vdW-DF2": {"on_each_member's_sign": {"agree": 2, "disagree": 0}, "on_each_pair's_order": {"agree": 1, "disagree": 0}, "mean_difference": -24.6, "mean_absolute_difference_as_percent_of_the_mean_size": 17.6, "mean_absolute_difference_in_changes_between_members_as_percent_of_their_mean_size": 35.7}}}]}